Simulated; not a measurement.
{"formula": "Ra2ScPaO6", "space_group": "Fm-3m", "property": "electric field gradients and quadrupole couplings", "method": {"name": "r²SCAN", "program": "dft", "known_error": "In our tests on 74 crystals, 83 quadrupole couplings of various elements lay typically 10% from the measured ones, and within 25% four times in five, though small ones can be far off."}, "notes": ["The gradients are for atoms at rest. Vzz is the tensor's principal value of largest size. A coupling is the size of eQVzz/h, for the isotope's tabulated quadrupole moment Q (Stone, IAEA, INDC(NDS)-0833, 2021).", "Spin–orbit coupling is left out, which can move the gradients at and beside Pa. In our tests it moved some heavy elements' by next to nothing, and Bi's in Bi₂Se₃ by over half.", "The remaining notes are on the crystal's structure and ground state.", "Nearly all the compounds of Ra from which the hull is built are copies of like elements' compounds, so a missing competing phase is likelier than usual.", "Few compounds of Pa have been made, so a missing competing phase is likelier than usual.", "Where empty 5f levels set the gap, that in r²SCAN can be far narrower than a hybrid functional's, and we haven't tested it against measurement.", "With spin–orbit coupling a gap in r²SCAN is usually too narrow, so it needn't be nearer the real one than the gap without."], "values": {"sites": {"Ra": {"Vzz_1e21_V_per_m2": 0.0}, "Sc": {"Vzz_1e21_V_per_m2": 0.0}, "Pa": {"Vzz_1e21_V_per_m2": 0.0}, "O": {"Vzz_1e21_V_per_m2": -0.84, "asymmetry": 0.0, "Vzz_axis": "along ⟨100⟩ (along its bonds to Pa and Sc)", "isotope": "17O", "quadrupole_coupling_size_MHz": 0.518, "highest_NQR_line_MHz": 0.155}}}, "structure": {"cell": {"a": 8.638}, "sites": [["Ra", "8c", 0.25, 0.25, 0.25], ["Sc", "4a", 0, 0, 0], ["Pa", "4b", 0.5, 0.5, 0.5], ["O", "24e", 0.2473, 0, 0]], "relaxed_in": "r²SCAN", "starting_structure": "a guess, made by putting other elements into another crystal's structure, with its cell estimated from like compounds, by learned potentials and a fit to DFT's volumes"}, "ground_state": {"method": "r²SCAN", "program": "dft", "energy_above_hull_meV_per_atom": 0, "magnetic_order": "none"}, "notes_on_the_results": {"notes": ["Among the atoms of O, Vzz lies along 3 different directions.", "By Löwdin's projections, O's p orbital along the axis of Vzz holds 1.62 electrons, and the two across it 1.65 each on average. These counts move charge from anions to cations, so they compare only between sites with like neighbours, and to about 0.03 electron. In our tests an imbalance of under 0.2 electron followed the gradient poorly."]}, "run_times": {"this_property": ["r²SCAN single point with electric field gradients (10 atoms, 6×6×6 k-mesh): 11 s on 4 vCPUs (Intel Xeon).", "r²SCAN single point (10 atoms, 6×6×6 k-mesh): 9 s on 4 vCPUs (Intel Xeon).", "Together these used 80 vCPU-seconds."]}}